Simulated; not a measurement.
{"fragment": "CHCHCHCHCCH", "formula": "C6H5", "face": "TiN(100)", "about": "Part of a network of reactions for the thermal atomic layer deposition of TiN on itself. The slab was cut from the crystal at rev-vdW-DF2's lattice (a = 4.230 Å), and is 6.4 Å thick, with its lowest 50% of atoms held and N and Ti outermost. In rev-vdW-DF2 it had the lowest surface energy of 6 endings with the film's own formula, of 6 low-index faces that aren't polar, each in its smallest cell. In rev-vdW-DF2's tests of this slab with Cl, CO and an adatom, a finer k-mesh than the energies' moved an energy of adsorption by up to 0.03 eV (1.4%), a wider cell (where the site was the same) by 0.010 eV (0.5%), and more held layers by 0.12 eV (6.2%), where the percentages are of those energies' mean size. Its low work function can bring the program's warning of density in the vacuum, but 7.5 Å more vacuum moved the energies of NH₃, NH₂ and Br by under 0.001 eV (0.1% of their binding). Vibrations are taken on a rigid slab, so by the reduced mass the stretch of a bond to one of its N, other than H's, can be a quarter or more too low.", "method": "Plane-wave PAW DFT. rev-vdW-DF2 made the structures and vibrations, from starts that learned potentials proposed, and r²SCAN+rVV10, optB88-vdW and RPBE are single points on those structures. optB88-vdW is close kin to rev-vdW-DF2, so their agreement shows little, and RPBE has no dispersion, so it binds large fragments too weakly. A star marks what is adsorbed. Each fragment is alone in its cell on a clean face, where a film that grows is crowded and rough. Energies are electronic, with no zero-point energy unless they say so. The slab is Ti48N48, with its lowest 48 atoms held, in a cell of 1.07 nm² by 22.5 Å, with a dipole correction. Its k-mesh is 2×2 shifted for structures and 3×3 for energies, which are extrapolated from a Gaussian smearing of 0.2 eV. Each energy had a search for lower electronic states. rev-vdW-DF2's also tested for a magnet, and the other methods have spin only where it found one. Free molecules and solids were relaxed in rev-vdW-DF2 too, in cells and meshes of their own, and each method has one cutoff for them and the slab. Atoms count as bonded within 1.22 times the sum of their covalent radii plus 0.1 Å, and hollows of different stacking aren't told apart. Wavenumbers are with the slab held still, so by the reduced mass the stretch of a bond to one of its atoms is too low, by up to about half where that atom is much the lighter.", "search": "The learned potential PET-MAD relaxed 112 starts, which were made by docking it at random sites. It then tried 96 changes to the lowest. Another learned potential relaxed 144 more starts. DFT relaxed 5 of the proposed structures.", "known_errors": ["Against 9 binding energies of H, O and small molecules on Ru, Rh and Ir, derived from measurements, the mean absolute error was 0.33 eV (29% of the mean size) in rev-vdW-DF2, 0.49 (43%) in r²SCAN+rVV10, 0.33 (29%) in optB88-vdW and 0.29 (25%) in RPBE. In rev-vdW-DF2, all of them were too strong. RPBE's error is mostly that of NH₃ and two alkanes, which it binds too weakly or not at all. In rev-vdW-DF2, 7 differences between them of over 0.2 eV (0.61 on average) were 25% off, and 100% had the right sign. So rev-vdW-DF2 missed our pass mark (0.2 eV and 25%, with differences under 50% off and 85% right in sign). Trends between faces are barely tested. No measured case had a halogen, a precursor or a large ligand, or was on Mo or a compound.", "A random 75 early fragments were searched again, about three times as hard and from another seed. In rev-vdW-DF2 that found a state over 0.1 eV lower (3% of a mean formation energy) in 6 of them, by at most 0.8 eV. The larger ones among them had had about 50 to 65 starts on PET-MAD, where later ones have 112."], "first_starts_that_became_something_else_on_PET-MAD": {"cyclo[CCHCHCHCHCH]*": 3, "cyclo[CH(CCH)CHCHCH]*": 2, "CHCHCHCHCHC*": 1, "cyclo[C(CH)CHCHCHCH]*": 1, "others": 1}, "formation_energy_eV": {"reaction": "6 CH4(g) → CHCHCHCHCCH* + 9.5 H2(g)", "rev-vdW-DF2": 8.65, "r²SCAN+rVV10": 9.27, "optB88-vdW": 8.35, "RPBE": 10.51, "range": "2.16 eV, 23% of their mean size (0.92 eV without RPBE)", "signs": "agree"}, "in_rev-vdW-DF2": {"bonded": "C to 1 Ti (×3); C to 2 Ti", "bonds_to_the_slab_Å": {"C1–Ti(s)": [2.27], "C4–Ti(s)": [2.48], "C6–Ti(s)": [2.52], "C10–Ti(s)": [2.2, 2.61]}, "own_bonds_Å": {"C1–C3": 1.27, "C3–C4": 1.37, "C4–C6": 1.43, "C6–C8": 1.43, "C8–C10": 1.39}, "bader_charge_e": -1.22, "bader_charges_e": {"C1": -0.18, "C3": -0.37, "C4": -0.08, "C6": -0.12, "C8": -0.1, "C10": -0.46}, "work_function_eV": {"clean": 3.17, "with_it": 3.74}, "d_band_centre_of_the_bonded_atoms_when_clean_eV": 0.79, "largest_move_of_a_slab_atom_Å": 0.26, "wavenumbers_cm-1": "92 123 133 197 218 278 311 325 360 425 471 495 577 634 713 750 788 824 898 1026 1049 1166 1185 1203 1256 1384 1447 1870 2917 2948 2997 3006 3114", "poses_and_their_eV_above_it_on_the_structures_mesh": [["C to 1 Ti (×3); C to 2 Ti", 0.0], ["C to 1 Ti (×2); C to 2 Ti", 0.02], ["C to 1 Ti (×3)", 0.19], ["C to 1 Ti (×2)", 0.22], ["C to 1 Ti (×3); C to 2 Ti", 0.27]], "structure_Å": "C1 0.00 0.00 2.29; H2 0.74 -0.41 2.97; C3 -1.04 0.70 2.49; C4 -2.23 1.40 2.49; H5 -3.14 0.84 2.72; C6 -2.35 2.81 2.31; H7 -1.42 3.39 2.25; C8 -3.58 3.53 2.46; H9 -4.34 3.02 3.07; C10 -3.85 4.80 1.95; H11 -4.79 5.21 2.35; Ti(s) 0.12 0.07 0.03; Ti(s) -2.33 1.72 0.03; Ti(s) -3.18 5.78 0.09; Ti(s) -4.79 3.40 -0.04"}, "run_times": ["a search for a fragment's poses with the learned potential PET-MAD (107 atoms): 838 s on 16 vCPUs (Intel Xeon).", "relaxations with a learned potential, and not DFT (107 atoms): 25 s on one shared H100.", "rev-vdW-DF2 relaxation of a slab, 6 runs (96 to 107 atoms): 72 to 221 s each on 16 vCPUs (AMD EPYC, Intel Xeon).", "rev-vdW-DF2 single point on a slab, with a search for lower electronic states, 4 runs (96 to 107 atoms): 50 to 588 s each on 16 vCPUs (AMD EPYC, Intel Xeon).", "r²SCAN+rVV10 single point on a slab, with a search for lower electronic states, 2 runs (96 to 107 atoms): 131 to 202 s each on 16 vCPUs (AMD EPYC).", "optB88-vdW single point on a slab, with a search for lower electronic states, 2 runs (96 to 107 atoms): 55 to 105 s each on 16 vCPUs (AMD EPYC, Intel Xeon).", "RPBE single point on a slab, with a search for lower electronic states, 2 runs (96 to 107 atoms): 47 to 91 s each on 16 vCPUs (Intel Xeon).", "rev-vdW-DF2 force constants of an adsorbate by finite differences in the DFT code, 2 runs (107 atoms): 405 to 619 s each on 16 vCPUs (AMD EPYC)."]}